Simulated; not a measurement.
{"formula": "CsCd2NpBr8", "space_group": "P-3", "property": "refractive index and optical absorption", "method": {"name": "r²SCAN+rVV10 by independent particles, moved to HSE06's gap, without excitons, local fields, phonons or spin–orbit coupling", "program": "dft", "known_error": "We have no test on magnets, and in our tests on 54 other crystals with direct gaps over 1.2 eV, it missed the refractive index measured below the gap by 3% on average."}, "notes": ["In a magnet one shift for all transitions is crude, and those within an ion's own shell, which colour many such crystals, are missing. With Np, spin–orbit coupling could lower the edge by anything from almost nothing to about 1.2 eV, and no value from this spectrum is corrected for that. If p, d or f levels of Np form a band edge, spin–orbit coupling mixes them, which can brighten a weak or forbidden transition, though not one that parity forbids, and can shrink the spread between polarisations. r²SCAN+rVV10 misplaces the f levels of Np, so the transitions from or to them are unreliable.", "Spin–orbit coupling, which is left out, splits a partly filled f shell, and may change the gap and this spectrum markedly.", "The onsets share the error of HSE06's gap. We have no test on such magnets, and in our tests on four magnetic dioxides of actinides HSE06 missed the measured gap by 0.3 eV on average.", "The remaining notes are on the crystal's structure and ground state.", "A partly filled 5f shell has several states in r²SCAN, and a calculation can end in one that is up to 0.1 eV per atom above the lowest, with another gap and another ranking of the magnetic orders.", "The ground state's moments on neptunium are the spins alone, without the orbital moments that spin–orbit coupling brings. The real moments on neptunium, and their order, may be quite different, or they may vanish.", "r²SCAN puts the filled 5f levels of neptunium too high and the empty ones too low, so the real gap may be much wider than r²SCAN's, as it was by 1.5 to 2 eV in our tests of three dioxides.", "r²SCAN+rVV10 can choose the wrong magnetic order, or give one to a crystal that really has none."], "caution": "The crystal's structure or ground state is in some doubt; see the notes after the results.", "structure": {"cell": {"a": 6.904, "c": 10.199}, "sites": [["Cs", "1a", 0, 0, 0], ["Cd", "2d", "1/3", "2/3", 0.2332], ["Np", "1b", 0, 0, 0.5], ["Br", "2d", "1/3", "2/3", -0.0139], ["Br", "6g", 0.0284, 0.3439, 0.6733]], "relaxed_in": "r²SCAN+rVV10", "starting_structure": "a calculated one from the Alexandria database"}, "values": {"refractive_index_at_long_wavelengths": 1.83, "electronic_permittivity": 3.35, "refractive_index_at_589_nm": 1.87, "refractive_index_at_589_nm_by_polarisation": {"across c": 1.85, "along c": 1.91}, "birefringence_at_long_wavelengths": 0.046, "birefringence_at_589_nm": 0.055, "abbe_number": 27, "onset_of_direct_absorption_at_1_per_μm_eV": 3.63, "onset_above_band_gap_eV": 0.26, "onset_of_direct_absorption_at_10_per_μm_eV": 4.9, "direct_absorption_at_589_nm_per_μm": 0, "efficiency_of_an_ideal_solar_cell_0.5_μm_thick_by_direct_absorption_percent": 0.7}, "ground_state": {"method": "r²SCAN+rVV10", "program": "dft", "energy_above_hull_meV_per_atom": 90, "magnetic_order": "ferromagnetic", "kind_of_order_is_decided_in_this_method": false}, "notes_on_the_results": {"notes": ["Every transition is moved up by 1.47 eV, which makes the least direct gap 3.37 eV, as in HSE06. That is also its band gap.", "The transition across r²SCAN+rVV10's least direct gap, at Γ, is forbidden or nearly so: its Kane energy 2|p|²/m is under 0.01 eV. The first transition at that point whose mean Kane energy is 1 eV or more lies 1.63 eV higher.", "Some polarisation reaches 1 per μm at 3.46 eV, and each has done so by 3.62 eV. But they don't all reach it at once until 3.90 eV. By axis, it is first reached at 3.61 eV across c and 3.46 eV along c.", "Up to 10 eV, the mean ε₂, smoothed by 0.1 eV, has peaks of 0.75 at 4.2 eV, 0.68 at 4.9 eV and 3.2 at 7.4 eV.", "The remaining notes are on the crystal's structure and ground state.", "The magnetic order is undecided, since the lowest states are too close to rank with confidence."]}, "run_times": {"this_property": ["HSE06 single point with band energies, 2 runs (12 atoms, 18 k-points, bands at 3 k-points, spin-polarised): 3.1 to 4.2 min each on 16 vCPUs (Intel Xeon).", "PBEsol+U single point, 2 runs (12 atoms, 9 k-points, spin-polarised): 19 to 57 s each on 4 vCPUs (Intel Xeon).", "PBEsol+U search for the lowest filling of the orbitals (12 atoms, 9 k-points, spin-polarised, light settings): 43 s on 4 vCPUs (Intel Xeon).", "r²SCAN+rVV10 single point with independent-particle optics, 2 runs (12 atoms, 150 k-points, spin-polarised): 1.8 min (1 k-point for the optics, 37 empty bands) and 32 min (84 empty bands, k·p interpolation between the k-points) on 16 vCPUs (Intel Xeon).", "Together these used 11 vCPU-hours."]}}